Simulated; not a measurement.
{"formula": "Ba5Bi2", "space_group": "C2/c", "property": "orbital make-up of the electronic states", "method": {"name": "r²SCAN+rVV10, with Löwdin's projections of the states", "program": "our DFT code", "known_error": "In our tests on 61 crystals, our DFT code and VASP agreed within 0.05 eV on a centre and 1 point on a share nine times in ten, but another choice of orbitals often changes a share by 10 to 60% of itself, and typically moves a centre by 0.1 eV, or by 0.3 for an early metal's d and 0.7 for a metal's p."}, "notes": ["Our DFT code projects the states on free atoms' orbitals, made orthogonal by Löwdin's method, and our own script averages over energy, so counts and shares are approximate.", "A shell's centre is the mean energy of the middle 80% of its filled states, over all its element's atoms, and its marks are the means around their 10% and 90% points. Its count includes its share of the bonds, so a formally empty shell has one too.", "Energies are from the valence-band top, and states are counted down to −17 eV. A shell may have gaps between its marks, so its centre is a mean and needn't be a level. Weight in a distant band can pull a mark far out, and the centre too.", "The shares of the highest filled and the lowest empty state are means over any states that are degenerate with them. Those within 0.3 eV can differ, since a flatter band nearby can outweigh that state.", "The rest of the states lies in shells that aren't named, such as most elements' outer s, or in no orbital, as between the atoms. Most metals' empty p shells aren't projected on, so their neighbours' counts and shares take in part of that weight.", "The empty d shell of Ba is projected on for the shares, and not for the counts.", "The d shell of Ba is wide enough to take in part of the neighbours' states, so its weight in the filled states can be too high.", "These states are calculated without spin–orbit coupling, which would split Ba 5p and Bi 6p.", "The remaining notes are on the crystal's structure and ground state.", "Without spin–orbit coupling, the gap in r²SCAN+rVV10 of a compound of Pb, Bi or Po can be far wider than the real one, as it is in PbTe and Bi₂Te₃.", "r²SCAN+rVV10 can choose the wrong magnetic order, or give one to a crystal that really has none."], "caution": "The crystal's structure or ground state is in some doubt; see the notes after the results.", "values": {"filled_shells": {"Ba 5p": {"electrons_per_atom": 6.0, "centre_eV": -14.58, "lower_mark_eV": -14.8, "upper_mark_eV": -14.3}, "Bi 6s": {"electrons_per_atom": 1.9, "centre_eV": -10.45, "lower_mark_eV": -10.9, "upper_mark_eV": -10.2}, "Bi 6p": {"electrons_per_atom": 4.9, "centre_eV": -2.01, "lower_mark_eV": -2.7, "upper_mark_eV": -1.4}}, "shares_within_0.3_eV_of_the_valence_band_top_percent": {"Ba 5d": 72, "Bi 6p": 7, "the rest": 21}, "shares_within_0.3_eV_of_the_conduction_band_bottom_percent": {"Ba 5d": 78, "Bi 6p": 4, "Bi 6s": 1, "the rest": 18}, "shares_of_the_highest_filled_state_percent": {"Ba 5d": 70, "Bi 6p": 7, "the rest": 23}, "shares_of_the_lowest_empty_state_percent": {"Ba 5d": 73, "Bi 6p": 3, "Bi 6s": 1, "the rest": 23}}, "structure": {"cell": {"a": 18.917, "b": 7.81, "c": 9.388, "beta": 97.6}, "sites": [["Ba", "4e", 0, 0.1076, 0.25], ["Ba", "8f", 0.0887, 0.385, 0.925], ["Ba", "8f", 0.2222, 0.0838, 0.3194], ["Bi", "8f", 0.1067, 0.1863, 0.5861]], "relaxed_in": "r²SCAN+rVV10", "starting_structure": "a calculated one from the Alexandria database"}, "ground_state": {"method": "r²SCAN+rVV10", "program": "our DFT code", "energy_above_hull_meV_per_atom": 27, "magnetic_order": "ferrimagnetic", "kind_of_order_is_decided_in_this_method": false}, "notes_on_the_results": {"notes": ["The highest energy at which Ba 5p holds most of the states is −14.26 eV, and the next band begins 3.55 eV above that.", "The remaining notes are on the crystal's structure and ground state.", "The magnetic order is undecided, since a rougher run with opposed spins, which are slight within the atomic spheres, ended near or below parallel spins and wasn't followed up.", "In its magnetic order, a distortion shifts atoms by up to 0.04 Å, which is averaged out in the structure that is given."]}, "run_times": {"this_property": ["Our DFT code, r²SCAN+rVV10 single point with density of states, 2 runs (14 atoms, 4×4×4 k-mesh, 384-point k-mesh for the density of states, spin-polarised): 15 to 16 min each on 16 vCPUs (AMD EPYC).", "Of these, the runs added for the analysis of the shells (methods run: r²SCAN+rVV10) used 4.2 vCPU-hours.", "Of these, the runs added for the analysis of the band edges (methods run: r²SCAN+rVV10) used 4.0 vCPU-hours.", "A calculation may also rest on runs that weren't added for it."]}}